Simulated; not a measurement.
{"guest": "S", "face": "Rh(211)", "about": "S in place of Rh, from the face inwards. That bears on whether it gathers at the face of a growing film of Rh, or is buried in it. The face was cut from the crystal with a = 3.81 Å. It has (111) terraces three atoms wide, between (100) steps. In r²SCAN+rVV10 a thinner clean slab has a lower magnetic state, which isn't used.", "method": "Plane-wave PAW DFT in VASP 6.6.1, with its usual datasets at 450 eV. rev-vdW-DF2 made the structures, from the proposals of the learned potential PET-MAD. RPBE, BEEF-vdW and r²SCAN+rVV10 are single points on those, with all lengths scaled to each one's own lattice. The face is an ideal one, in a small cell with no other defect, and energies are electronic unless they say otherwise. The slab is Rh56, 10.0 Å thick with its lowest 16 atoms held, in a cell of 0.71 nm² by 23.6 Å. Its k-mesh is 3×3 for structures and 4×4 shifted for energies, which are extrapolated from a Gaussian smearing of 0.2 eV, and have a dipole correction. The slab's runs have no spin, and each state was tested for a magnet from one start in rev-vdW-DF2. Against rev-vdW-DF2's, lengths are +1.2% in RPBE, +1.2% in BEEF-vdW, -0.3% in r²SCAN+rVV10. The guest is counted from H2S less H2, in the gas, and the atom that it replaces from solid Rh.", "search": "One Rh atom was replaced in each of 4 of its planes. At each site, PET-MAD relaxed 32 starts up to 1.5 Å off the site, and DFT the lowest one or two that stayed within 2.4 Å of it and left the other atoms on theirs. Any structure in which whole planes of the film had slid was set aside, even if lower, since these values are for the unfaulted film. The guest may be lower between the atoms, on top of the face, or where a neighbour has filled the site, none of which is sought here, and nor is any barrier.", "known_errors": ["Our check against measurements, mostly quoted ones, had only lone atoms in pure metals, with no halogen and only two on a lattice site. It added the interstitials' zero-point energies. For the deepest H's energy against the enthalpy of solution in the bulk, in 14 cases (H), rev-vdW-DF2 was off by a mean 0.11 eV (24% of their mean size), and by 21% in the changes between them, which met our mark. The first figure is 42% in RPBE, 52% in BEEF-vdW and 23% in r²SCAN+rVV10. For the face's state against the deepest, beside the enthalpy of segregation, in 15 cases (C, S, Si and H), rev-vdW-DF2 was off by a mean 0.29 eV (23% of their mean size), and by 56% in the changes between them, which missed our mark. The first figure is 25% in RPBE, 25% in BEEF-vdW and 30% in r²SCAN+rVV10. Those on a lattice site were off by 0.70 eV (50%) and 0.75 eV (79%), against measurements that we had marked beforehand as weak.", "In random samples, the differences between a case's states and tops moved by a mean 0.01 eV (1% of their mean size) and at most 0.10 eV, in 174 cases, with two more k-points each way in rev-vdW-DF2. Lone atoms' formation energies then moved by a mean 0.01 eV (1% of their mean size) and at most 0.14 eV, in 171 cases. The Bader charges' grid wasn't tested.", "Our DFT code, a second code with its own datasets, differed on the energies between states and tops by a mean 0.02 eV (1% of their mean size) and at most 0.14 eV, in 122 cases, and in r²SCAN+rVV10 by a mean 0.02 eV (1% of their mean size) and at most 0.15 eV, in 122 cases. It didn't repeat the formation energies.", "On lattice sites, a larger slab moved those differences in rev-vdW-DF2 by a mean 0.11 eV (13% of their mean size) and at most 0.53 eV, in 18 cases, and the formation energies by a mean 0.09 eV (5% of their mean size) and at most 0.59 eV, in 20 cases.", "Between the atoms, a larger slab moved those differences in rev-vdW-DF2 by a mean 0.08 eV (4% of their mean size) and at most 0.37 eV, in 9 cases, and the formation energies by a mean 0.05 eV (4% of their mean size) and at most 0.20 eV, in 9 cases.", "With three times the starts, on the same potential, 1 of 119 states and 1 of 15 tops were new or over 0.05 eV lower."], "sites": [{"site_under_the_outermost_atoms_Å": 0.0, "the_guest_lies": "in the site", "formation_energy_eV": {"rev-vdW-DF2": -1.92, "RPBE": -1.25, "BEEF-vdW": -1.58, "r²SCAN+rVV10": -1.98, "range": "0.73 eV, 43% of their mean size", "signs": "agree"}, "energy_over_that_at_4.5_Å_eV": {"rev-vdW-DF2": -3.01, "RPBE": -2.85, "BEEF-vdW": -2.79, "r²SCAN+rVV10": -3.24, "range": "0.45 eV, 15% of their mean size", "signs": "agree"}, "in_rev-vdW-DF2": {"move_off_the_site_Å": 0.29, "height_over_the_clean_face's_outermost_atoms_Å": -0.23, "nearest_neighbours_Å": {"Rh": [2.41, 2.42, 2.44, 2.44, 2.73, 2.81, 2.82]}, "bader_charge_e": -0.37, "largest_move_of_a_film_atom_Å": 0.11, "it_and_its_neighbours_Å": "S 0.00 0.00 -0.23; Rh -0.66 -1.20 -2.22; Rh 1.05 0.89 -2.22; Rh -2.39 0.20 -0.70; Rh -0.67 2.30 -0.70; Rh 1.91 -1.56 -1.40; Rh -1.61 -2.29 0.02; Rh 1.93 2.04 0.02"}}, {"site_under_the_outermost_atoms_Å": 0.7, "the_guest_lies": "beside or over the vacancy, rather than in it", "formation_energy_eV": {"rev-vdW-DF2": -0.92, "RPBE": -0.47, "BEEF-vdW": -0.74, "r²SCAN+rVV10": -0.97, "range": "0.50 eV, 65% of their mean size", "signs": "agree"}, "energy_over_that_at_4.5_Å_eV": {"rev-vdW-DF2": -2.01, "RPBE": -2.07, "BEEF-vdW": -1.94, "r²SCAN+rVV10": -2.22, "range": "0.28 eV, 14% of their mean size", "signs": "agree"}, "in_rev-vdW-DF2": {"move_off_the_site_Å": 1.54, "height_over_the_clean_face's_outermost_atoms_Å": 0.58, "nearest_neighbours_Å": {"Rh": [2.2, 2.27, 2.37]}, "bader_charge_e": -0.26, "largest_move_of_a_film_atom_Å": 0.43, "it_and_its_neighbours_Å": "S 0.00 0.00 0.58; Rh 2.11 -0.37 0.08; Rh -0.12 -2.18 -0.03; Rh 0.76 1.88 -0.64"}}, {"site_under_the_outermost_atoms_Å": 2.2, "the_guest_lies": "beside or over the vacancy, rather than in it", "formation_energy_eV": {"rev-vdW-DF2": 0.47, "RPBE": 0.89, "BEEF-vdW": 0.58, "r²SCAN+rVV10": 0.5, "range": "0.42 eV, 69% of their mean size", "signs": "agree"}, "energy_over_that_at_4.5_Å_eV": {"rev-vdW-DF2": -0.62, "RPBE": -0.71, "BEEF-vdW": -0.63, "r²SCAN+rVV10": -0.75, "range": "0.13 eV, 19% of their mean size", "signs": "agree"}, "in_rev-vdW-DF2": {"move_off_the_site_Å": 0.88, "height_over_the_clean_face's_outermost_atoms_Å": -1.44, "nearest_neighbours_Å": {"Rh": [2.21, 2.21, 2.3, 2.3]}, "bader_charge_e": -0.18, "largest_move_of_a_film_atom_Å": 0.2, "it_and_its_neighbours_Å": "S 0.00 0.00 -1.44; Rh -1.31 -0.79 0.16; Rh 0.51 1.44 0.16; Rh 0.56 -2.24 -1.43; Rh 2.30 -0.10 -1.43"}}, {"site_under_the_outermost_atoms_Å": 4.5, "the_guest_lies": "in the site", "formation_energy_eV": {"rev-vdW-DF2": 1.09, "RPBE": 1.6, "BEEF-vdW": 1.2, "r²SCAN+rVV10": 1.25, "range": "0.51 eV, 40% of their mean size", "signs": "agree"}, "in_rev-vdW-DF2": {"move_off_the_site_Å": 0.51, "height_over_the_clean_face's_outermost_atoms_Å": -5.03, "nearest_neighbours_Å": {"Rh": [2.32, 2.32, 2.43, 2.43, 2.6, 2.79, 2.79]}, "bader_charge_e": -0.25, "largest_move_of_a_film_atom_Å": 0.07, "it_and_its_neighbours_Å": "S 0.00 0.00 -5.03; Rh 1.04 0.93 -6.88; Rh -0.71 -1.20 -6.88; Rh -0.69 2.31 -5.28; Rh -2.40 0.22 -5.28; Rh 1.86 -1.52 -6.03; Rh 1.89 1.98 -4.51; Rh -1.57 -2.25 -4.51"}}], "doubts": ["Some of these results are doubtful; see the notes after them."], "notes_on_the_results": {"doubts": ["The state at 0.7 Å isn't the lowest that was found. A structure with one of the film's atoms moved by over 1.5 Å lies 1.36 eV lower, in rev-vdW-DF2 on the structures' mesh, and such structures weren't sought for themselves.", "The state at 2.2 Å isn't the lowest that was found. A structure with the guest over 2.4 Å from the site lies 1.68 eV lower, in rev-vdW-DF2 on the structures' mesh, and such structures weren't sought for themselves.", "The state at 4.5 Å may be a magnet, as its test with spin gave no usable energy."]}, "run_times": ["rev-vdW-DF2 single points on a crystal at several volumes in VASP (1 atoms): 361 s on 16 vCPUs (AMD EPYC).", "RPBE single points on a crystal at several volumes in VASP (1 atoms): 28 s on 16 vCPUs (Intel Xeon).", "BEEF-vdW single points on a crystal at several volumes in VASP (1 atoms): 242 s on 16 vCPUs (Intel Xeon).", "r²SCAN+rVV10 single points on a crystal at several volumes in VASP (1 atoms): 82 s on 16 vCPUs (AMD EPYC).", "a search with the learned potential PET-MAD, 5 runs (56 atoms): 62 to 115 s each on 16 vCPUs (AMD EPYC, Intel Xeon).", "rev-vdW-DF2 relaxation of a slab in VASP, with the learned potential PET-MAD choosing the steps, 12 runs (56 atoms): 1,282 to 4,054 s each on 16 vCPUs (AMD EPYC, Intel Xeon).", "rev-vdW-DF2 single point on a slab in VASP, with Bader's charges by critic2, 5 runs (56 atoms): 820 to 1,441 s each on 16 vCPUs (AMD EPYC, Intel Xeon).", "RPBE, BEEF-vdW and r²SCAN+rVV10 single points on a slab in VASP, 5 runs (56 atoms): 3,254 to 7,335 s each on 16 vCPUs (AMD EPYC).", "rev-vdW-DF2 test for spin in VASP, 5 runs (56 atoms): 4,342 to 16,245 s each on 16 vCPUs (AMD EPYC, Intel Xeon).", "rev-vdW-DF2 relaxation of a molecule, and its single points in four functionals, in VASP, 2 runs (2 to 3 atoms): 132 to 206 s each on 16 vCPUs (AMD EPYC)."]}